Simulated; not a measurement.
{"formula": "Sc6MgAl5", "space_group": "Cmmm", "property": "electric field gradients and quadrupole couplings", "method": {"name": "r²SCAN", "program": "dft", "known_error": "In our tests on 74 crystals, 83 quadrupole couplings of various elements lay typically 10% from the measured ones, and within 25% four times in five, though small ones can be far off."}, "notes": ["The gradients are for atoms at rest. Vzz is the tensor's principal value of largest size. A coupling is the size of eQVzz/h, for the isotope's tabulated quadrupole moment Q (Stone, IAEA, INDC(NDS)-0833, 2021). A site's number counts its element's sites in the structure's order."], "caution": "Some of these results are doubtful; see the notes after them.", "values": {"sites": {"Sc1": {"Vzz_1e21_V_per_m2": 0.36, "asymmetry": 0.98, "isotope": "45Sc", "quadrupole_coupling_size_MHz": 1.9, "highest_NQR_line_MHz": 0.366}, "Sc2": {"Vzz_1e21_V_per_m2": -0.14, "asymmetry": 0.66, "isotope": "45Sc", "quadrupole_coupling_size_MHz": 0.724, "highest_NQR_line_MHz": 0.148}, "Mg": {"Vzz_1e21_V_per_m2": -0.09, "asymmetry": 0.38, "isotope": "25Mg", "quadrupole_coupling_size_MHz": 0.442, "highest_NQR_line_MHz": 0.129}, "Al1": {"Vzz_1e21_V_per_m2": -1.13, "asymmetry": 0.46, "Vzz_axis": "along c", "isotope": "27Al", "quadrupole_coupling_size_MHz": 4.02, "highest_NQR_line_MHz": 1.16}, "Al2": {"Vzz_1e21_V_per_m2": 0.84, "asymmetry": 0.25, "Vzz_axis": "along c", "isotope": "27Al", "quadrupole_coupling_size_MHz": 2.96, "highest_NQR_line_MHz": 0.877}, "Al3": {"Vzz_1e21_V_per_m2": 0.18, "asymmetry": 0.46, "Vzz_axis": "along a", "isotope": "27Al", "quadrupole_coupling_size_MHz": 0.654, "highest_NQR_line_MHz": 0.189}}}, "structure": {"cell": {"a": 4.824, "b": 14.488, "c": 6.762}, "sites": [["Sc", "4k", 0, 0, 0.2564], ["Sc", "8n", 0, 0.3304, 0.2507], ["Mg", "2b", 0.5, 0, 0], ["Al", "2c", 0.5, 0, 0.5], ["Al", "4i", 0, 0.1611, 0], ["Al", "4j", 0, 0.1656, 0.5]], "relaxed_in": "r²SCAN", "starting_structure": "a calculated one from the Alexandria database"}, "ground_state": {"method": "r²SCAN", "program": "dft", "energy_above_hull_meV_per_atom": 1, "magnetic_order": "none"}, "notes_on_the_results": {"notes": ["By Löwdin's projections, Al1's p orbital along the axis of Vzz holds 1.05 electrons, and the two across it 0.83 each on average; Al2's p orbital along the axis of Vzz holds 0.82 electrons, and the two across it 0.96 each on average; Al3's p orbital along the axis of Vzz holds 0.84 electrons, and the two across it 0.85 each on average. These counts move charge from anions to cations, so they compare only between sites with like neighbours, and to about 0.03 electron. In our tests such counts followed large changes of a gradient, but not always those of about 10%.", "At Sc1, Sc2 and Mg, a coarser mesh of k-points may change the gradient by up to a quarter, or by 0.04 × 10²¹ V/m² where it is small.", "Where the asymmetry is near 1, Vzz's sign and axis say little."]}, "run_times": {"this_property": ["r²SCAN single point with electric field gradients, 2 runs (12 atoms): 6 s (420 k-points) and 11 s (900 k-points) on 16 vCPUs (AMD EPYC).", "r²SCAN single point (12 atoms, 420 k-points): 12 s on 16 vCPUs (AMD EPYC).", "Together these used 7.7 vCPU-minutes."]}}